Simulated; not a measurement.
{"formula": "Mn2Mo3O8", "space_group": "P6_3mc", "property": "the gap in a hybrid made for molecules, with unscreened exchange at long range", "method": {"name": "a long-range corrected hybrid, starting from the crystal as relaxed in r²SCAN+U (U = 1.7 eV on Mn and 2.7 eV on Mo)", "program": "dft", "settings": {"hybrid": "LC-wPBE"}, "run_in": "LC-ωPBE", "as_run": ["The DFT code calculated the crystal as relaxed in r²SCAN+U, with no atom moved and in its magnetic order, in LC-ωPBE, which has no exact exchange at short range and 100% at long range, on PBE."], "in_general": "CAM-B3LYP (Yanai et al., 2004) and LC-ωPBE (Vydrov and Scuseria, 2006) lack a crystal's screening. Spin–orbit coupling and zero-point motion are left out. Allowing for those, in our tests CAM-B3LYP's gaps were 1 to 3 eV too wide in semiconductors and main-group oxides, and LC-ωPBE's 4 to 5, reaching 5 and 7 with partly filled d shells. CAM-B3LYP was within about 1 eV in alkali halides and alkaline-earth fluorides. The DFT code gives the levels and the moments. Our own scripts find the band edges, taking levels between the k-mesh's points from a like hybrid of shorter range."}, "notes": ["The DFT code calculated the crystal as relaxed in r²SCAN+U, with no atom moved and in its magnetic order, in LC-ωPBE, which has no exact exchange at short range and 100% at long range, on PBE."], "values": {"band_gap_by_LC-ωPBE_in_eV": 8.0}, "structure": {"cell": {"a": 5.799, "c": 10.303}, "sites": [["Mn", "2b", "1/3", "2/3", 0], ["Mn", "2b", "1/3", "2/3", 0.4381], ["Mo", "6c", 0.1453, 0.8547, 0.7021], ["O", "2a", 0, 0, 0.0637], ["O", "2b", "1/3", "2/3", 0.8031], ["O", "6c", 0.1644, 0.8356, 0.3159], ["O", "6c", 0.4876, 0.5124, 0.5929]], "relaxed_in": "r²SCAN+U (U = 1.7 eV on Mn and 2.7 eV on Mo)", "starting_structure": "a measured one from the Crystallography Open Database"}, "notes_on_the_results": {"notes": ["Band gap (LC-ωPBE): 8.00 eV, indirect, from K to L. The least direct gap is 8.03 eV, at M. r²SCAN+U's own gap is 1.98 eV, and direct.", "Moments in LC-ωPBE: Mn1 4.04 (4.03 before), Mn2 4.20 (4.17 before) μB, with a net moment of 0.00 μB per formula unit."]}, "run_times": {"this_calculation": ["LC-ωPBE single point (26 atoms, 32 k-points, spin-polarised): 3.0 min on 16 vCPUs (AMD EPYC).", "The DFT code, double-range-separated hybrid single point with band energies (26 atoms, 32 k-points, bands at 2 k-points, spin-polarised): 4.5 min on 16 vCPUs (Intel Xeon).", "Together these used 2.0 vCPU-hours."]}}